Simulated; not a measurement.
{"formula": "Li6RuH8", "space_group": "Fm-3m", "property": "Bader charges", "method": {"name": "r²SCAN, with Bader's analysis of the density", "program": "our DFT code", "known_error": "In our tests on over 100 crystals, our DFT code's and VASP's mean charges of an element differed by 0.01 e in the median, and by about 0.3 e at most, in perchlorates, where our DFT code's match a calculation with all the electrons."}, "notes": ["Sites are numbered by element in the order of the structure's list, and are given only where an element's atoms differ by 0.05 e or more.", "A Bader charge is not an oxidation state: in a salt it's usually smaller, and in an alloy it also counts how the atoms share the space.", "Our own script averages the atoms' charges, and gives any maximum of the density on a bond between two like atoms of a non-metal or metalloid to those atoms.", "The remaining notes are on the crystal's structure and ground state.", "The gap in r²SCAN is typically 20 to 30% too narrow, by our tests."], "values": {"mean_charges_e": {"Li": 0.88, "Ru": 0.06, "H": -0.66}, "charges_of_unlike_sites_e": {"H1": -0.89, "H2": -0.59}, "mean_basin_volumes_Å3": {"Li": 3.4, "Ru": 17.9, "H": 10.9}}, "structure": {"cell": {"a": 7.953}, "sites": [["Li", "24d", 0, 0.25, 0.25], ["Ru", "4a", 0, 0, 0], ["H", "8c", 0.25, 0.25, 0.25], ["H", "24e", 0.2173, 0, 0]], "relaxed_in": "r²SCAN", "starting_structure": "a calculated one, made by putting other elements into a structure from the Materials Project or the Crystallography Open Database and relaxing it with the learned potential PET-OMat"}, "ground_state": {"method": "r²SCAN", "program": "our DFT code", "energy_above_hull_meV_per_atom": 13, "magnetic_order": "none"}, "run_times": {"this_property": ["Our DFT code, r²SCAN single point with Bader charges (15 atoms, 7×7×7 k-mesh): 7 s on 4 vCPUs (Intel Xeon)."]}}